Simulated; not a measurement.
{"formula": "TlAgIrBr6", "space_group": "P312", "property": "magnetic ground state among collinear orders", "method": {"name": "r²SCAN+rVV10", "program": "dft", "known_error": "On oxides and halides that come out as metals without a U in our tests, it told rightly whether a magnet has a net moment or is an antiferromagnet in 25 of 44, and gave moments to 32 of 38 that have no magnetic order. Its competing phases and elements may have used any of our builds. Put on one zero, their energies agreed within 0.13 meV per atom in nine of ten, but about one magnetic run in fifty ended in another state."}, "notes": ["The moments are spins alone, and a site's is that within a sphere whose radius is about 0.4 of its atom's shortest bond.", "The values with spin–orbit coupling rest on a further run, with no atom moved and the spins started along c. All the others leave it out.", "Without a U, r²SCAN+rVV10 can turn an insulating oxide or halide with moments into a metal.", "r²SCAN+rVV10 can give a metal moments that are too large, or that the real one lacks, and can choose the wrong order."], "caution": "Some of these results are doubtful; see the notes after them.", "structure": {"cell": {"a": 6.896, "c": 6.593}, "sites": [["Tl", "1a", 0, 0, 0], ["Ag", "1d", "1/3", "2/3", 0.5], ["Ir", "1f", "2/3", "1/3", 0.5], ["Br", "6l", 0.3818, 0.0321, 0.719]], "relaxed_in": "r²SCAN+rVV10", "starting_structure": "a calculated one from the Alexandria database"}, "values": {"magnetic_order": "ferromagnetic", "kind_of_order_is_decided_in_this_method": true, "net_moment_μB_per_formula_unit": 0.89, "magnetisation_T": 0.038, "site_moments_μB": {"Tl": 0.05, "Ag": 0.13, "Ir": 0.21, "Br": 0.06}, "spin_polarisation_at_fermi_level_percent": -47, "with_spin_orbit": {"sizes_of_spin_moments_μB": {"Ir": 0.0}, "net_spin_moment_μB_per_formula_unit": 0.0}, "without_it_on_the_same_k_points": {"sizes_of_spin_moments_μB": {"Ir": 0.18}, "net_spin_moment_μB_per_formula_unit": 0.79}, "list_of_orders": [{"order": "parallel spins", "energy_meV_per_magnetic_atom": 0}, {"order": "no moments", "energy_meV_per_magnetic_atom": 5.7}]}, "ground_state": {"method": "r²SCAN+rVV10", "program": "dft", "energy_above_hull_meV_per_atom": 75}, "notes_on_the_results": {"notes": ["By their coarse meshes of k-points, the list's energies can be several meV off.", "The polarisation is averaged over about 0.1 eV, and is negative since it favours the minority spin.", "This is the lowest state found from 11 collinear starts. The list's distances and energies, per Ag or Ir atom, are from rougher runs with fewer k-points, on the structure relaxed from parallel spins. With the two compared states relaxed and with the full k-points, the best other state lies 4.2 meV per Ag or Ir atom higher.", "The majority spin has a gap of 1.55 eV, with the Fermi level within 0.05 eV of its lower edge.", "Its states at the Fermi level have no value with spin–orbit coupling, since the ground state and the further runs with it and without it don't all have the same net moment, which may or may not be the coupling's doing.", "The moments vanish in a run with spin–orbit coupling, so the magnetic order that is given may exist only without it."]}}